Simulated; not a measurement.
{"formula": "Co3(AsO4)2", "space_group": "P2_1/c", "property": "refractive index and optical absorption", "method": {"name": "r²SCAN+U by independent particles, moved to HSE06's gap, without excitons, local fields, phonons or spin–orbit coupling", "program": "dft", "known_error": "We have no test on magnets, and in our tests on 54 other crystals with direct gaps over 1.2 eV, it missed the refractive index measured below the gap by 3% on average."}, "notes": ["In a magnet one shift for all transitions is crude, and those within an ion's own shell, which colour many such crystals, are missing.", "The onsets share the error of HSE06's gap. In our tests on 44 magnetic insulators of 3d metals, HSE06 missed the measured gap, mostly an edge of absorption, by 0.7 eV on average, and was usually too wide.", "The remaining notes are on the crystal's structure and ground state.", "In our tests on oxides, the gap in r²SCAN with a U missed measured ones by 0.5 eV on average, and was about as often too wide as too narrow.", "r²SCAN+U can choose the wrong magnetic order, or give one to a crystal that really has none."], "structure": {"cell": {"a": 5.835, "b": 9.711, "c": 10.34, "beta": 93.2}, "sites": [["Co", "4e", 0.1179, 0.1332, 0.4687], ["Co", "4e", 0.352, 0.1396, 0.2166], ["Co", "4e", 0.3541, 0.6224, 0.5578], ["As", "4e", 0.1287, 0.0538, 0.7967], ["As", "4e", 0.3649, 0.6557, 0.8812], ["O", "4e", 0.108, 0.0076, 0.1331], ["O", "4e", 0.1192, 0.0071, 0.6391], ["O", "4e", 0.1356, 0.2279, 0.8096], ["O", "4e", 0.1558, 0.729, 0.9655], ["O", "4e", 0.3652, 0.0175, 0.3816], ["O", "4e", 0.3734, 0.5131, 0.3767], ["O", "4e", 0.3824, 0.7219, 0.7304], ["O", "4e", 0.4022, 0.2419, 0.5467]], "relaxed_in": "r²SCAN+U (U = 2.3 eV on Co)", "starting_structure": "a calculated one from the Materials Project"}, "values": {"refractive_index_at_long_wavelengths": 1.91, "electronic_permittivity": 3.65, "refractive_index_at_589_nm": 1.95, "refractive_index_at_589_nm_by_polarisation": {"at 37° from a": 1.91, "at 34° from c": 1.96, "along b": 1.97}, "birefringence_at_long_wavelengths": 0.056, "birefringence_at_589_nm": 0.058, "abbe_number": 34, "onset_of_direct_absorption_at_1_per_μm_eV": 4.33, "onset_above_band_gap_eV": 0.74, "onset_of_direct_absorption_at_10_per_μm_eV": 5.11, "direct_absorption_at_589_nm_per_μm": 0, "efficiency_of_an_ideal_solar_cell_0.5_μm_thick_by_direct_absorption_percent": 0.0}, "ground_state": {"method": "r²SCAN+U", "program": "dft", "energy_above_hull_meV_per_atom": 0, "magnetic_order": "antiferromagnetic"}, "notes_on_the_results": {"notes": ["Every transition is moved up by 0.90 eV, which makes the least direct gap 3.60 eV, as in HSE06. That is also its band gap, to within 0.02 eV.", "The transition across r²SCAN+U's least direct gap is forbidden or nearly so: its Kane energy 2|p|²/m is under 0.01 eV. The first transition at that point whose mean Kane energy is 1 eV or more lies 1.65 eV higher.", "Direct absorption that is under 1 per μm, but can still matter in a thick piece, begins at the least direct gap of 3.60 eV.", "Some polarisation reaches 1 per μm at 4.27 eV, and at 4.44 eV all of them do, a spread of 0.17 eV. The first polarisation lies at 40° from c and the last at 7° from a, 60° apart.", "Up to 11 eV, the mean ε₂, smoothed by 0.1 eV, has a peak of 2.8 at 7.0 eV."]}, "run_times": {"this_property": ["HSE06 single point with band energies (104 atoms, 6 k-points, bands at 1 k-point, spin-polarised): 3.0 min on 32 vCPUs (AMD EPYC).", "r²SCAN+U single point with independent-particle optics (104 atoms, 36 k-points, 18-point k-mesh for the optics, 905 bands, k·p interpolation between the k-points, spin-polarised): 11 min on 16 vCPUs (AMD EPYC).", "r²SCAN+U single point with independent-particle optics (104 atoms, 36 k-points, 1 k-point for the optics, 270 empty bands, spin-polarised): 27 min on 16 vCPUs (AMD EPYC).", "Together these used 12 vCPU-hours."]}}